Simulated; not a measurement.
{"formula": "Mg2SnO4", "space_group": "Fd-3m", "property": "Seebeck coefficient against doping and temperature", "of": {"carriers": "holes"}, "method": {"name": "Boltzmann equation at a constant relaxation time, on r²SCAN's bands with spin–orbit coupling", "program": "The DFT code and BoltzTraP2 26.3.1", "known_error": "In our only tests with gaps over 1 eV in r²SCAN, on three oxides and TiCoSb, whose gaps reach 2.2 eV, it fell short of all 14 measured coefficients, typically by a third."}, "notes": ["BoltzTraP2 interpolated the bands from 63 k-points that symmetry leaves distinct, and misses further points near the edges by about 2 meV.", "Each mass is that of one parabolic band with as many holes and the same conductivity or Seebeck coefficient.", "While one sign of carrier conducts, the coefficient depends on how the relaxation time changes with energy, and not on its length. The second set of values has scattering in proportion to the density of states, which in doped crystals missed measurements by more, nearly always falling short, and sometimes had the wrong sign.", "Doping only moves the Fermi level in the static crystal's bands, which is crude at 10²¹ per cm³. Phonon drag and polarons are left out, and whether the crystal can be so doped or so heated isn't calculated.", "The remaining notes are on the crystal's structure and ground state.", "The gap in r²SCAN is typically 20 to 30% too narrow, by our tests."], "caution": "Some of these results are doubtful; see the notes after them.", "values": {"net_doping_per_cm3": [1e+18, 1e+19, 1e+20, 1e+21], "seebeck_coefficient_microvolt_per_K": {"300 K": [745, 547, 350, 162], "600 K": [823, 625, 427, 232], "900 K": [869, 671, 473, 276]}, "seebeck_coefficient_with_scattering_by_density_of_states_microvolt_per_K": {"300 K": [694, 496, 301, 127], "600 K": [776, 578, 380, 187], "900 K": [820, 621, 423, 227]}, "conductivity_over_relaxation_time_1e18_per_ohm_m_s": {"300 K": [0.011, 0.11, 1.1, 11], "600 K": [0.011, 0.11, 1.1, 10], "900 K": [0.0092, 0.092, 0.92, 9.0]}, "fermi_level_below_the_valence_band_top_eV": {"300 K": [-0.16, -0.1, -0.03, 0.04], "600 K": [-0.37, -0.25, -0.13, 0.0], "900 K": [-0.61, -0.43, -0.25, -0.06]}, "conductivity_mass_in_electron_masses": {"300 K": [2.5, 2.5, 2.5, 2.5], "600 K": [2.7, 2.7, 2.7, 2.7], "900 K": [3.0, 3.0, 3.1, 3.1]}, "seebeck_mass_in_electron_masses": {"300 K": [7.0, 7.0, 7.0, 6.9], "600 K": [6.4, 6.4, 6.4, 6.3], "900 K": [6.1, 6.1, 6.1, 6.0]}, "highest_power_factor_over_relaxation_time_1e10_W_per_m_K2_s": {"300 K": 30, "600 K": 56, "900 K": 69}, "doping_at_that_power_factor_per_cm3": {"300 K": 1e+21, "600 K": 1e+21, "900 K": 1e+21}, "seebeck_coefficient_at_that_power_factor_microvolt_per_K": {"300 K": 162, "600 K": 232, "900 K": 276}, "gap_of_these_bands_eV": 2.72}, "structure": {"origin_choice": 2, "cell": {"a": 8.572}, "sites": [["Mg", "16c", 0, 0, 0], ["Sn", "8b", 0.375, 0.375, 0.375], ["O", "32e", 0.2424, 0.2424, 0.2424]], "relaxed_in": "r²SCAN", "starting_structure": "a calculated one from the Alexandria database"}, "ground_state": {"method": "r²SCAN", "program": "dft", "energy_above_hull_meV_per_atom": 37, "magnetic_order": "none"}, "notes_on_the_results": {"notes": ["The bands have a gap of 2.72 eV, against a gap of 2.73 eV without spin–orbit coupling.", "Within 0.3 eV of their top, the valence bands have maxima at Γ (one valley, shared by 2 bands), at Γ (one valley, 0.03 eV lower) and at L (4 valleys, 0.28 eV lower). Valleys with a barrier of under 15 meV between them count as one.", "The highest power factor is sought among the dopings of 10¹⁷ to 10²¹ per cm³ that give the coefficient the carriers' own sign, and leave the Fermi level within 0.5 eV of the gap. At 300, 600 and 900 K it is still rising at one of those limits.", "The remaining notes are on the crystal's structure and ground state.", "The crystal lies 37 meV per atom above another structure of this formula, one from Alexandria in space group P4_122."]}, "run_times": {"this_property": ["r²SCAN+SOC single point with band energies, 2 runs (14 atoms, 4×4×4 k-mesh): 12 s (bands at 16 k-points) and 16 s (bands at 61 k-points) on 16 vCPUs (Intel Xeon).", "r²SCAN+SOC single point with band energies (14 atoms, 4×4×4 k-mesh, bands at 10 k-points): 21 s on 4 vCPUs (Intel Xeon).", "BoltzTraP2, band interpolation and Boltzmann transport (14 atoms, 15 bands, 63 irreducible k-points): 5 s on 4 vCPUs (AMD EPYC).", "BoltzTraP2, band interpolation and search for valleys (14 atoms, 15 bands, 63 irreducible k-points): 2 s on 4 vCPUs (AMD EPYC).", "Together these used 9.3 vCPU-minutes."]}}